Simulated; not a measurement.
{"formula": "Mg12CuIn3", "space_group": "P4/mmm", "property": "optical response and colour of a metal", "method": {"name": "r²SCAN", "program": "dft", "known_error": "In our tests on 21 metals, its reflectance near 633 nm missed the measured one by 4 percentage points in the median, but by 19 to 28 in copper, TiN and AuAl₂, and in an earlier test by 38 in VN."}, "notes": ["The spectrum is that of independent particles, without local fields or spin–orbit coupling. The free electrons' damping isn't calculated, but taken as 0.1 eV. The transitions between bands are smeared by 0.1 eV, and their lifetimes, which would smooth peaks and dips, are left out.", "A reflectance is a flat surface's at normal incidence, and the colour is that of its mirror reflection in daylight. They and ε are means over polarisations. The film is free-standing and has that mean ε, and the sunlight is AM1.5G. The sphere is far smaller than the wavelength, and a value for a range is a mean over photon energy.", "The lowest plasmon is taken as the first energy at which ε₁ rises through zero with an ε₂ under 2, or under 5 if that zero is sharp. The strongest peak of energy loss can lie far higher. Over 8 eV ε₁ often grazes zero, so the plasmon can be many eV wide, and another zero could have counted. Its energy hasn't been tested against measurement."], "values": {"unscreened_plasma_energy_of_free_electrons_eV": 6.67, "least_unscreened_plasma_energy_over_polarisations_eV": 6.04, "polarisation_of_plasmon_and_onset": "across c", "lowest_plasmon_eV": 11.48, "interband_onset_eV": null, "reflectance_percent": {"450 nm": 83, "550 nm": 82, "633 nm": 86, "650 nm": 87}, "permittivity_at_633_nm": {"ε1": -28, "ε2": 13}, "interband_ε2": {"0.5 eV": 150, "0.75 eV": 63, "1 eV": 47, "1.25 eV": 52, "1.5 eV": 33, "2 eV": 12, "3 eV": 5.9, "5 eV": 1.1}, "plasmonic_quality_−ε1/ε2_at_633_nm": 2.2, "colour_CIELAB": {"L*": 93, "a*": 3, "b*": 0, "C*": 3}, "sunlight_absorbed_by_an_opaque_piece_percent": 15, "daylight_through_a_10_nm_film_percent": 21, "width_of_hyperbolic_range_eV": 0.0, "absorption_of_a_small_sphere_in_water_um2_per_um3": {"400 to 700 nm": 7.7, "700 to 1350 nm": 1.6}, "mean_interband_ε2_from_800_to_2500_nm": 61}, "structure": {"cell": {"a": 4.42, "c": 17.399}, "sites": [["Mg", "1a", 0, 0, 0], ["Mg", "1b", 0, 0, 0.5], ["Mg", "2g", 0, 0, 0.2411], ["Mg", "4i", 0, 0.5, 0.1118], ["Mg", "4i", 0, 0.5, 0.3705], ["Cu", "1c", 0.5, 0.5, 0], ["In", "1d", 0.5, 0.5, 0.5], ["In", "2h", 0.5, 0.5, 0.241]], "relaxed_in": "r²SCAN", "starting_structure": "a calculated one from the Alexandria database"}, "ground_state": {"method": "r²SCAN", "program": "dft", "energy_above_hull_meV_per_atom": 36, "magnetic_order": "none"}, "notes_on_the_results": {"notes": ["The free electrons' plasma energy is 6.67 eV (7.0 across c and 6.0 along c). The plasmon is given for light polarised across c, where the crystal conducts best. With the transitions between bands, the lowest plasmon lies at 11.48 eV, where that polarisation's ε₁ rises through zero and ε₂, with the free electrons' part, is 0.16.", "For light polarised across c, the ε₂ of the transitions between bands is already over 1 at 0.3 eV, the lowest energy that is looked at, so no onset is given. A clear window, in which it stays under 1 just above the plasmon, is looked for only where the plasmon lies under 5 eV.", "The absorption of a small sphere of it in water has no strong, clear peak between 0.5 and 5 eV, but rises to 191 μm² per μm³ by 5 eV. The sphere's plasmon needs ε₁ near −3.5 and a small ε₂."]}, "run_times": {"this_property": ["r²SCAN single point with independent-particle optics (16 atoms, 196 k-points, 98-point k-mesh for the optics, 191 bands, k·p interpolation between the k-points): 2.5 min on 4 vCPUs (AMD EPYC)."]}}